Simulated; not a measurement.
{"formula": "FeSnF4", "space_group": "P-1", "property": "magnetic ground state among collinear orders", "method": {"name": "r²SCAN+U (U = 2.5 eV on Fe)", "program": "dft", "known_error": "On oxides and halides with a U in our tests, it told rightly whether a magnet has a net moment or is an antiferromagnet in 158 of 184, missed measured ordered moments by 0.3 μB on average, and gave an order to 10 of 11 that really have none. Its competing phases and elements may have used one too. Put on one zero, their energies agreed within 0.13 meV per atom in nine of ten, but about one magnetic run in fifty ended in another state."}, "notes": ["The moments are spins alone, and a site's is that within a sphere whose radius is about 0.4 of its atom's shortest bond.", "A label such as Fe1 counts that element's sites, in the structure's order.", "The values with spin–orbit coupling rest on a further run, with no atom moved and the spins started along c. All the others leave it out.", "In our tests on five chlorides and bromides, the gap in r²SCAN with a U was up to 1.5 eV too narrow. We have tested no fluoride, whose gap may be several eV too narrow."], "caution": "Some of these results are doubtful; see the notes after them.", "values": {"magnetic_order": "antiferromagnetic", "kind_of_order_is_decided_in_this_method": true, "net_moment_μB_per_formula_unit": 0.0, "site_moments_μB": {"Fe1": [3.45, -3.45], "Fe2": [3.42, -3.42]}, "with_spin_orbit": {"sizes_of_spin_moments_μB": {"Fe": 3.43}}, "without_it_on_the_same_k_points": {"sizes_of_spin_moments_μB": {"Fe": 3.44}}, "list_of_orders": [{"order": "the ground state's order (spins opposed in all of the Fe1–Fe2 pairs at 3.71 Å, all at 3.75 Å, none of the Fe1–Fe1 pairs at 5.11 Å and none of the Fe1–Fe2 pairs at 6.05 Å)", "energy_meV_per_magnetic_atom": -12.2}, {"order": "spins opposed in all of the Fe1–Fe2 pairs at 3.71 Å, all at 3.75 Å, none of the Fe1–Fe1 pairs at 5.11 Å and all of the Fe1–Fe2 pairs at 6.05 Å", "energy_meV_per_magnetic_atom": -11.8}, {"order": "spins opposed in all of the Fe1–Fe2 pairs at 3.71 Å, none at 3.75 Å, all of the Fe1–Fe1 pairs at 5.11 Å and all of the Fe1–Fe2 pairs at 6.05 Å", "energy_meV_per_magnetic_atom": -6.9}, {"order": "parallel spins", "energy_meV_per_magnetic_atom": 0}]}, "structure": {"cell": {"a": 5.11, "b": 5.433, "c": 6.808, "alpha": 71.26, "beta": 69.96, "gamma": 89.39}, "sites": [["Fe", "1a", 0, 0, 0], ["Fe", "1e", 0.5, 0.5, 0], ["Sn", "2i", 0.2339, 0.7371, 0.5365], ["F", "2i", 0.017, 0.9805, 0.3141], ["F", "2i", 0.1756, 0.4656, 0.3169], ["F", "2i", 0.2311, 0.349, 0.873], ["F", "2i", 0.3699, 0.8368, 0.8727]], "relaxed_in": "r²SCAN+U (U = 2.5 eV on Fe)", "starting_structure": "a calculated one from the Alexandria database"}, "ground_state": {"method": "r²SCAN+U", "program": "dft", "energy_above_hull_meV_per_atom": 17}, "notes_on_the_results": {"notes": ["By their coarse meshes of k-points, the list's energies can be several meV off.", "Spins are opposed in all of the Fe1–Fe2 pairs at 3.71 Å and in all at 3.75 Å.", "This is the lowest state found from 13 collinear starts. The list's distances and energies, per Fe, are from rougher runs with fewer k-points, on the structure relaxed from parallel spins. With the full k-points, and relaxed only where that promised a gain, this state lies 12.2 meV per Fe below parallel spins. Relaxing this order promised next to no gain, so its structure is the one to which the parallel start relaxed. The list leaves out further states, from −6.8 up.", "The electrons with a U may settle in several states, and this is the lowest that a search found in this cell."]}}